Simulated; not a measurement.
{"formula": "Rb2SnIBr5", "space_group": "I4mm", "property": "spin–orbit splittings at the band edges", "method": {"name": "r²SCAN with spin–orbit coupling", "program": "dft", "known_error": "In our tests on 11 semiconductors with no atom heavier than tellurium, r²SCAN's split-off energies were typically 5% under the measured ones (in Carrier and Wei, arXiv:cond-mat/0403409), while its gaps are usually too narrow, and its spin splittings have had only one test against measurement (Sakano et al., arXiv:1205.3005)."}, "notes": ["The bands, and so the gap, were made self-consistent with spin–orbit coupling, with no atom moved.", "The remaining notes are on the crystal's structure and ground state.", "The gap of a halide in r²SCAN+rVV10 is typically 25 to 35% too narrow, by our tests.", "With spin–orbit coupling a gap in r²SCAN+rVV10 is usually too narrow, so it needn't be nearer the real one than the gap without."], "values": {"r²SCAN_gap_without_the_coupling_eV": 1.14, "r²SCAN_gap_with_the_coupling_eV": 0.96, "valence_top_at": "Γ", "conduction_bottom_at": "Γ", "valence_spin_splitting_meV": 0, "valence_spin_splitting_coefficient_α_eV_Å": 0.06, "conduction_spin_splitting_meV": 0, "conduction_spin_splitting_coefficient_α_eV_Å": 0.12}, "structure": {"cell": {"a": 7.591, "c": 10.867}, "sites": [["Rb", "4b", 0, 0.5, 0], ["Sn", "2a", 0, 0, 0.2489], ["I", "2a", 0, 0, 0.5088], ["Br", "2a", 0, 0, 0.0078], ["Br", "8c", 0.2442, 0.2442, 0.2501]], "relaxed_in": "r²SCAN+rVV10", "starting_structure": "a calculated one from the Alexandria database"}, "ground_state": {"method": "r²SCAN+rVV10", "program": "dft", "energy_above_hull_meV_per_atom": 10, "magnetic_order": "none"}, "notes_on_the_results": {"notes": ["Without the coupling, neither edge is a threefold level that lies clear of the other bands, so no split-off energy is given.", "Spins at the valence edge: the band's two branches lie within 1 meV of each other. Near Γ they part by 2αk, with a linear coefficient α of 0.06 eV Å across [0 0 1] and next to nothing along it. The two branches carry next to no spin.", "Spins at the conduction edge: the band's two branches lie within 1 meV of each other. Near Γ they part by 2αk, with a linear coefficient α of 0.12 eV Å across [0 0 1] and next to nothing along it. The spins circle round the point at right angles to k, in Rashba's pattern. Their component along any one axis makes up at most 50% of their squared length, with each direction of k weighted by its splitting squared. Rashba's pattern makes up 100% of the spins' squared length, with the same weights."]}, "run_times": {"this_property": ["r²SCAN single point, 2 runs (9 atoms): 10 s (5×5×5 k-mesh) and 12 s (3×3×3 k-mesh) on 4 vCPUs.", "r²SCAN single point with band energies, 2 runs (9 atoms, 3×3×3 k-mesh): 6 s (bands at 3 k-points) and 11 s (bands at 42 k-points) on 4 vCPUs (AMD EPYC).", "r²SCAN+SOC single point with band energies (9 atoms, 3×3×3 k-mesh, with a search for the band edges over many further k-points): 27 s on 16 vCPUs (Intel Xeon).", "Together these used 9.8 vCPU-minutes."]}}